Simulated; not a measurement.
{"formula": "Li3SrP2", "space_group": "C2/m", "property": "effective masses", "method": {"name": "r²SCAN without spin–orbit coupling or phonons, as the bare bands' conductivity masses, averaged over each edge's carriers at 300 K", "program": "The DFT code and BoltzTraP2 26.3.1", "known_error": "In our tests against HSE06 with spin–orbit coupling, r²SCAN's mean masses were 8% off for the electrons of 12 semiconductors and 13% off for the holes of nine, which were mostly too light."}, "notes": ["A carrier's mass is the harmonic mean over directions.", "The distance to the next band is the least at one k-point, among the states within 0.1 eV of the edge.", "Coordinates of k are in the reciprocal axes of the conventional cell."], "values": {"electron_mass_mₑ": 0.62, "electron_masses_by_direction_mₑ": {"along c": 0.3, "along b": 0.71, "normal to the bc plane": 32}, "electron_density_of_states_mass_mₑ": 1.8, "effective_density_of_conduction_states_at_300_K_per_cm3": 6.1e+19, "conduction_bottom_at": "zone-boundary point k = (0.5, 0.5, −0.5)", "distance_to_the_next_conduction_band_eV": 1.44, "hole_mass_mₑ": 0.58, "hole_masses_by_direction_mₑ": {"along b": 0.28, "normal to the ab plane": 0.86, "along a": 2.3}, "hole_density_of_states_mass_mₑ": 0.8, "effective_density_of_valence_states_at_300_K_per_cm3": 1.8e+19, "valence_top_at": "zone-boundary point k = (1, 0, −0.5)", "distance_to_the_next_valence_band_eV": 0.5}, "structure": {"cell": {"a": 15.088, "b": 4.236, "c": 7.612, "beta": 115.45}, "sites": [["Li", "4i", 0.0314, 0, 0.3514], ["Li", "4i", 0.3171, 0, 0.5485], ["Li", "4i", 0.3929, 0, 0.2949], ["Sr", "4i", 0.1496, 0, 0.0766], ["P", "4i", 0.1811, 0, 0.6738], ["P", "4i", 0.4841, 0, 0.8414]], "relaxed_in": "r²SCAN", "starting_structure": "a calculated one from the Alexandria database"}, "ground_state": {"method": "r²SCAN", "program": "dft", "energy_above_hull_meV_per_atom": 11, "magnetic_order": "none"}, "notes_on_the_results": {"notes": ["The remaining notes are on the crystal's structure and ground state.", "At its size, the gap in r²SCAN is typically 20 to 40% too narrow, by our tests, and can be under half the real one."]}, "run_times": {"this_property": ["r²SCAN single point with band energies, 5 runs (12 atoms, 108 k-points): from 6 s (bands at 72 k-points) to 9 s (bands at 320 k-points) on 16 vCPUs (AMD EPYC), summing to 38 s.", "BoltzTraP2, band interpolation and Boltzmann transport (12 atoms, 3 bands, 581 irreducible k-points): 6 s on 4 vCPUs (AMD EPYC).", "Together these used 11 vCPU-minutes."]}}